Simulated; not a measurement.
{"title": "First ligand exchange, on hydroxylated α-Al₂O₃(0001), with 15.3 bridging OH per nm²: MgCp₂ binds at O–H and loses Cp as CpH", "sort": "first ligand exchange", "process": "Steps of this sort occur in a precursor's half-cycle of atomic layer deposition. These molecules and this surface are one of many combinations that were calculated for comparison, and need not be a working process.", "equation": "O–H* + MgCp₂ → O–Mg(C₅H₅)* + CpH", "notation": "A star marks what is bound to the surface. Cp is cyclopentadienyl.", "surface": "hydroxylated α-Al₂O₃(0001), with 15.3 bridging OH per nm²", "molecules": ["MgCp₂, bis(cyclopentadienyl)magnesium", "CpH, cyclopentadiene"], "series": [{"series": "on several surfaces: MgCp₂ binds at X–H and loses Cp as CpH", "what_changes": "the surface", "here": "hydroxylated α-Al₂O₃(0001), with 15.3 bridging OH per nm²"}, {"series": "on hydroxylated α-Al₂O₃(0001), with 15.3 bridging OH per nm²: M(C₅H₅)₂ binds at O–H and loses Cp as CpH", "what_changes": "the central atom M", "here": "Mg"}, {"series": "on hydroxylated α-Al₂O₃(0001), with 15.3 bridging OH per nm²: MgL₂ binds at O–H and loses L as HL", "what_changes": "the ligand L", "here": "Cp"}, {"series": "on hydroxylated α-Al₂O₃(0001), with 15.3 bridging OH per nm²: MgCp₂ loses one Cp after another, the first as it arrives from the gas", "what_changes": "the number of ligands already lost", "here": 0}], "method": {"slab": "The slab was cut from the bulk crystal, with 4 Al–O₃–Al layers, of which the lowest is held. Each outer Al was replaced by three H. Its back is bare and relaxed. The cell has r²SCAN+rVV10's own lattice constants. For this record DFT relaxed all but the 35 held atoms of the slab's 154 (Al₄₉H₂₁O₈₄), in a periodic cell of 12.58 by 12.58 Å at 120° (1.37 nm²) that is 25 Å high.", "dft": "Plane-wave PAW DFT in our DFT code, with a cutoff of 540 eV (around which the plane waves fade out), the Γ point alone, Gaussian smearing of 0.01 eV and a dipole correction. Each gas is one molecule in a box, at the same cutoff. Structures were converged on r²SCAN+rVV10's own forces, to 0.03 eV/Å unless a doubt says otherwise, by our optimiser, in which a learned potential only chooses the next point. Each energy is then a single point with a search for lower electronic states, magnetic ones included. The values in HSE06-D3(BJ), rev-vdW-DF2, RPBE and ωB97M-V are such single points on r²SCAN+rVV10's structures, and not those methods' own minima or saddles. RPBE has no dispersion term, so can put a state that dispersion binds, as it does a large adsorbed molecule, far too high.", "search": "Paths were searched with the potential PET-MAD (PET-MAD-S 1.6, learned from r²SCAN without spin), with D3(BJ) added. From 28 choices of reacting atoms it relaxed 209 poses with the bonds half made, tried to climb from 32 of them to saddles, and drove the bonds from 20 other starts, and found 40 paths, repeats included. The choices were of these sorts: at an OH bonded to two Al, with that group's own hydrogen; at an OH bonded to two Al, with the proton of a neighbour, an OH bonded to two Al; at an OH bonded to two Al, with that group's own hydrogen, from a start that also touches an OH bonded to two Al. A second learned potential made 192 further searches for saddles and relaxed 200 poses of the adsorbed gas. The path that is given began as the second potential's proposal. 10 of the lowest paths were then tried in DFT. The record gives one that runs downhill from the gas if there is one, and otherwise the lowest, preferring those without side reactions. Each saddle has a negative curvature in DFT, and was followed down on both sides. A lower path, or another reaction altogether, may exist. Any barrier between the gas and the path's start wasn't searched for in DFT.", "zero_point_terms": "They are harmonic, from the vibrations of 18 atoms at and around the reacting bonds, with all the others held. Each is for r²SCAN+rVV10's own states, and needn't suit a method whose value is between others. None is given for a value whose free molecule isn't wholly among those atoms. ", "warnings": "The optimiser's points go through the program's interface for dynamics, which can warn of a trajectory's energy whenever the search jumps to an unrelated structure. A real change of electronic state at a given structure shows against its single point, and is then listed as a doubt."}, "known_errors": ["This sort of step missed our check against measurements. Against 4 measured apparent activation energies, of silanes with silica's OH and of water with Al–CH₃, with zero-point terms added, r²SCAN+rVV10 was off by 0.27 eV on average (31% of their mean size), and too low in 2. On the same structures the error was 0.26 eV (30%) in HSE06-D3(BJ), 0.28 eV (33%) in rev-vdW-DF2, 0.48 eV (56%) in RPBE. Of 5 differences over 0.3 eV between those cases, r²SCAN+rVV10 had the right sign in 3, and was off by 0.45 eV (55%) on average. One reference was measured in supercritical CO₂, and one is our slope through two measured rates. No barrier of a metal precursor, or on a nitride, was checked. As a rough test of energies, one molecule's ligand exchanges in r²SCAN+rVV10 released this share of a whole cycle's measured heat, which includes the film's condensation: 72% for Al₂O₃.", "In 97 random steps of this kind, searched with one potential, a second search with twice the tries found a path more than 0.1 eV lower, or one with no barrier, in 16, where barriers averaged 0.9 eV. Three slower ones hadn't ended, and neither search can find a mechanism that wasn't among its routes.", "On our structures, mostly of non-metals, VASP's single points repeated 133 of r²SCAN+rVV10's barriers to 0.008 eV on average (1% of their mean size), and 159 reaction energies to 0.012 eV (1%). A finer k-mesh moved such values by under 0.01 eV on average (under 1%), and by 0.17 eV at most.", "Energies are electronic ones, extrapolated to no smearing, with no zero-point, thermal or entropy terms and no spin–orbit coupling. They hold for this slab and coverage, and the slab's size wasn't varied for this case."], "doubts": ["Some of these results are doubtful; see the notes after them."], "reacting_bonds": {"site_and_mechanism": "at an OH bonded to two Al, with the proton of a neighbour, an OH bonded to two Al", "bonds_to_form": ["H134–C156", "Mg155–O128"], "bonds_to_break": ["O113–H134"], "bonds_free_to_break_or_stay": ["Mg155–C156", "Mg155–C157", "Mg155–C158", "Mg155–C159", "Mg155–C160"]}, "outcome": "Two saddles were found on the path. The path's largest rise is from intermediate 2 to the products apart.", "values": [{"quantity": "barrier", "definition": "The energy of saddle 1 less that of the adsorbed complex. It's the path's largest rise from a minimum to a later saddle. The path itself starts 0.54 eV above the latter, and no barrier between those two was calculated. In RPBE and ωB97M-V, another of the path's saddles or minima gives a larger value, which is the one given.", "eV": {"r²SCAN+rVV10": 0.79, "HSE06-D3(BJ)": 0.95, "rev-vdW-DF2": 0.85, "RPBE": 0.64, "ωB97M-V": 0.84}, "agreement": "The slab's 4 methods with dispersion span 0.16 eV, or 20% of r²SCAN+rVV10's value.", "zero_point_term_to_add_eV": {"r²SCAN+rVV10": 0.01}}, {"quantity": "saddle's energy from the gas", "definition": "The energy of saddle 1 less that of the reactants apart. It's negative where the saddle lies below the gas's level.", "eV": {"r²SCAN+rVV10": -0.33, "HSE06-D3(BJ)": -0.45, "rev-vdW-DF2": -0.23, "RPBE": 0.92, "ωB97M-V": -0.41}, "agreement": "The slab's 4 methods with dispersion agree on the sign, and span 0.22 eV, or 67% of r²SCAN+rVV10's value. RPBE, without dispersion, has the opposite sign to r²SCAN+rVV10."}, {"quantity": "reverse barrier, out of an earlier well", "definition": "The energy of saddle 1 less that of intermediate 2. It's the largest such rise on the way back from the path's end. Intermediate 2 comes before the step's own change is complete, and from the path's end back to it the largest rise is only 0.39 eV in r²SCAN+rVV10.", "eV": {"r²SCAN+rVV10": 0.93, "HSE06-D3(BJ)": 1.12, "rev-vdW-DF2": 0.97, "RPBE": 0.67, "ωB97M-V": 0.85}, "agreement": "The slab's 4 methods with dispersion span 0.27 eV, or 29% of r²SCAN+rVV10's value.", "zero_point_term_to_add_eV": {"r²SCAN+rVV10": 0.01}}, {"quantity": "largest rise", "definition": "Each method's own largest rise from one state to a later one, between the reactants and the products, among the states that it calculated. In r²SCAN+rVV10 it's from intermediate 2 to the products apart.", "eV": {"r²SCAN+rVV10": 0.98, "HSE06-D3(BJ)": 1.09, "rev-vdW-DF2": 0.85, "RPBE": 0.92, "ωB97M-V": 0.91}, "agreement": "The slab's 4 methods with dispersion span 0.24 eV, or 24% of r²SCAN+rVV10's value.", "zero_point_term_to_add_eV": {"r²SCAN+rVV10": -0.03}}, {"quantity": "adsorption energy", "definition": "The energy of the adsorbed complex less that of the reactants apart. It's negative where the gas binds, before it reacts. In that state a ligand has slipped on its centre (Mg155–C156, Mg155–C159, Mg155–C160, Mg155–C166, Mg155–C167 and Mg155–C170 parted). Only places near the reacting sites were searched.", "eV": {"r²SCAN+rVV10": -1.12, "HSE06-D3(BJ)": -1.4, "rev-vdW-DF2": -1.08, "RPBE": 0.43, "ωB97M-V": -1.11}, "agreement": "The slab's 4 methods with dispersion agree on the sign, and span 0.32 eV, or 29% of r²SCAN+rVV10's value. RPBE, without dispersion, has the opposite sign to r²SCAN+rVV10."}, {"quantity": "reaction energy", "definition": "The energy of the products apart less that of the reactants apart. It's negative where the step releases energy. The surface after was relaxed from this path's end, and may not be in its lowest form.", "eV": {"r²SCAN+rVV10": -0.28, "HSE06-D3(BJ)": -0.48, "rev-vdW-DF2": -0.38, "RPBE": 0.09, "ωB97M-V": -0.34}, "agreement": "The slab's 4 methods with dispersion agree on the sign, and span 0.20 eV, or 71% of r²SCAN+rVV10's value. RPBE, without dispersion, has the opposite sign to r²SCAN+rVV10."}, {"quantity": "reaction energy to the lowest product found", "definition": "The same equation's energy, to the lowest product of a separate search over sites and conformers, which a learned potential proposed and DFT relaxed. No path to that product was calculated. This case's series take this value. Its route or site, before it relaxed: at an OH bonded to two Al, with that group's own hydrogen.", "eV": {"r²SCAN+rVV10": -1.28, "HSE06-D3(BJ)": -1.49, "rev-vdW-DF2": -1.26, "RPBE": -0.65, "ωB97M-V": -1.39}, "agreement": "The slab's 4 methods with dispersion agree on the sign, and span 0.23 eV, or 18% of r²SCAN+rVV10's value. RPBE, without dispersion, has the same sign as r²SCAN+rVV10."}, {"quantity": "reaction energy before anything leaves", "definition": "The energy of the path's end less that of the reactants apart.", "eV": {"r²SCAN+rVV10": -0.91, "HSE06-D3(BJ)": -1.18, "rev-vdW-DF2": -0.96, "RPBE": 0.32, "ωB97M-V": -0.98}, "agreement": "The slab's 4 methods with dispersion agree on the sign, and span 0.27 eV, or 30% of r²SCAN+rVV10's value. RPBE, without dispersion, has the opposite sign to r²SCAN+rVV10."}, {"quantity": "desorption energy of what leaves", "definition": "The energy of the products apart less that of the path's end. It includes the surface's relaxation afterwards, and no barrier to it was searched for.", "eV": {"r²SCAN+rVV10": 0.63, "HSE06-D3(BJ)": 0.7, "rev-vdW-DF2": 0.57, "RPBE": -0.24, "ωB97M-V": 0.64}, "agreement": "The slab's 4 methods with dispersion agree on the sign, and span 0.13 eV, or 21% of r²SCAN+rVV10's value. RPBE, without dispersion, has the opposite sign to r²SCAN+rVV10.", "zero_point_term_to_add_eV": {"r²SCAN+rVV10": -0.03}}], "rate_constants": {"about": "log₁₀ of rates in s⁻¹ over one saddle at one site, by harmonic transition-state theory. Each takes its method's energies, and r²SCAN+rVV10's quantum vibrations of the atoms that the zero-point terms cover, with those under 50 cm⁻¹ raised to that. The spread is that of the methods with dispersion. It isn't the whole error, since tunnelling, other paths, anharmonic motion and the other atoms' entropy are left out. None is given where a barrier is too low for the theory, or from a molecule that the method binds by under 3kT. They haven't been checked against measurements, and aren't rates of growth or etching.", "tables": [{"of": "From the adsorbed complex over saddle 1. The molecule can desorb instead, so this doesn't rank gases by how readily they react. In RPBE and ωB97M-V another saddle or minimum gives a larger rise, so there the step is probably slower. Another stretch of the step rises by more than this barrier, so the whole step can be slower. ", "rates": [{"log10_per_second": {"RPBE": null}, "spread_in_decades": 3.4}, {"celsius": 200, "log10_per_second": {"r²SCAN+rVV10": 4.0, "HSE06-D3(BJ)": 2.3, "rev-vdW-DF2": 3.4, "RPBE": null, "ωB97M-V": 5.0}}, {"celsius": 300, "log10_per_second": {"r²SCAN+rVV10": 5.5, "HSE06-D3(BJ)": 4.1, "rev-vdW-DF2": 5.0, "RPBE": null, "ωB97M-V": 6.4}, "spread_in_decades": 2.3}, {"celsius": 400, "log10_per_second": {"r²SCAN+rVV10": 6.6, "HSE06-D3(BJ)": 5.4, "rev-vdW-DF2": 6.1, "RPBE": null, "ωB97M-V": 7.3}, "spread_in_decades": 1.9}]}, {"of": "Backwards from intermediate 2 over saddle 1. ", "rates": [{"log10_per_second": {"RPBE": null}, "spread_in_decades": 3.6}, {"celsius": 200, "log10_per_second": {"r²SCAN+rVV10": 2.6, "HSE06-D3(BJ)": 0.6, "rev-vdW-DF2": 2.2, "RPBE": null, "ωB97M-V": 3.4}, "spread_in_decades": 2.8}, {"celsius": 300, "log10_per_second": {"r²SCAN+rVV10": 4.4, "rev-vdW-DF2": 4.0, "RPBE": null, "ωB97M-V": 5.1}, "spread_in_decades": 2.4}, {"celsius": 400, "log10_per_second": {"r²SCAN+rVV10": 5.6, "HSE06-D3(BJ)": 4.2, "rev-vdW-DF2": 5.3, "RPBE": null, "ωB97M-V": 6.2}, "spread_in_decades": 2.0}]}]}, "notes": ["Where two minima follow each other on the path, the saddle between them wasn't located. They can differ in conformation or in bonding."], "states": {"about": "All of these are r²SCAN+rVV10's, unless a key names another method. An atom's number is its place in the cell, and a bonded neighbour is any atom within about 1.3 times the sum of the covalent radii, which at a saddle can be a mere contact. Energies count from the surface before the step, with any arriving gas far away. An imaginary wavenumber is from DFT's curvature along a direction that the optimiser's model gave, so its size is a lower limit. Stiff vibrations are the harmonic ones above 1300 cm⁻¹, of the atoms around the reacting bonds alone. A slab's gap and edges are those of the whole thin slab at its k-points, surface states and underside included, so they aren't the material's own. Where a molecule has no bound empty level, its LUMO is a state of its box. The dipole is the whole cell's, and is positive where its positive end is on top.", "in_order": [{"state": "the surface before the step", "is": "a minimum", "lengths_Å": {"O113–H134": 0.96}, "stiff_vibrations_per_cm": [3615, 3836], "bonded_neighbours_Å": {"O113": "H134 0.96, Al109 1.83, Al99 1.94", "H134": "O113 0.96"}, "bader_charges_e": {"O113": -1.43, "O128": -1.5, "H134": 0.57}, "gap_eV": {"r²SCAN+rVV10": 5.0, "HSE06-D3(BJ)": 5.69}, "band_edges_from_the_vacuum_eV": {"r²SCAN+rVV10": {"highest_filled": -5.57, "lowest_empty": -0.57}, "HSE06-D3(BJ)": {"highest_filled": -6.32, "lowest_empty": -0.63}}, "dipole_e_Å": 0.84}, {"state": "the arriving gas", "is": "a molecule of MgC₁₀H₁₀", "lengths_Å": {"Mg155–C156": 2.32, "Mg155–C157": 2.32, "Mg155–C158": 2.32, "Mg155–C159": 2.32, "Mg155–C160": 2.32}, "bonded_neighbours_Å": {"Mg155": "10 C at 2.32 to 2.32", "C156": "H161 1.08, C160 1.42, C157 1.42, Mg155 2.32", "C157": "H162 1.08, C158 1.42, C156 1.42, Mg155 2.32", "C158": "H163 1.08, C159 1.42, C157 1.42, Mg155 2.32", "C159": "H164 1.08, C160 1.42, C158 1.42, Mg155 2.32", "C160": "H165 1.08, C159 1.42, C156 1.42, Mg155 2.32"}, "bader_charges_e": {"Mg155": 1.71, "C156": -0.2, "C157": -0.2, "C158": -0.2, "C159": -0.2, "C160": -0.2}, "homo_lumo_gap_eV": {"r²SCAN+rVV10": 5.27, "HSE06-D3(BJ)": 5.42}}, {"state": "the adsorbed complex", "is": "a minimum off the path, the lowest that was found with the gas whole, which may lie at another site", "energy_eV": -1.12, "lengths_Å": {"Mg155–C156": 3.01, "Mg155–C157": 2.29, "Mg155–C158": 2.58, "Mg155–C159": 3.35, "Mg155–C160": 3.56, "Mg155–O128": 2.07, "Mg155–O121": 2.13}, "bonded_neighbours_Å": {"Mg155": "O128 2.07, O121 2.13, O114 2.20, C157 2.29, C168 2.35, C158 2.58", "C156": "H161 1.08, C160 1.40, C157 1.42", "C157": "H162 1.08, C156 1.42, C158 1.44, Mg155 2.29", "C158": "H163 1.08, C159 1.40, C157 1.44, Mg155 2.58", "C159": "H164 1.08, C158 1.40, C160 1.41", "C160": "H165 1.08, C156 1.40, C159 1.41"}, "bader_charges_e": {"O121": -1.53, "O128": -1.53, "Mg155": 1.73, "C156": -0.09, "C157": -0.35, "C158": -0.22, "C159": -0.08, "C160": -0.06, "sum over the atoms from the gas": 0.11}, "gap_eV": {"r²SCAN+rVV10": 3.07, "HSE06-D3(BJ)": 3.5}, "dipole_e_Å": -0.64, "other_bonds_since_the_reactants": "O114–Mg155 and O121–Mg155 formed, and Mg155–C166, Mg155–C167 and Mg155–C170 parted"}, {"state": "the path's start", "is": "a minimum", "energy_eV": -0.58, "lengths_Å": {"H134–C156": 2.7, "Mg155–O128": 3.97, "O113–H134": 0.96, "Mg155–C156": 2.33, "Mg155–C157": 2.33, "Mg155–C158": 2.34, "Mg155–C159": 2.34, "Mg155–C160": 2.32}}, {"state": "saddle 1", "is": "a saddle", "energy_eV": -0.33, "lengths_Å": {"H134–C156": 2.4, "Mg155–O128": 2.67, "O113–H134": 0.96, "Mg155–C156": 2.26, "Mg155–C157": 2.65, "Mg155–C158": 2.9, "Mg155–C159": 2.71, "Mg155–C160": 2.29}, "angles_deg": {"O113–H134–C156": 121, "Mg155–C156–H134": 97, "C156–Mg155–O128": 91, "C157–Mg155–O128": 119, "C158–Mg155–O128": 141, "C159–Mg155–O128": 127, "C160–Mg155–O128": 96}, "imaginary_wavenumber_per_cm": 99, "bonded_neighbours_Å": {"O113": "H134 0.96, Al109 1.81, Al99 1.91", "H134": "O113 0.96", "Mg155": "9 C at 2.26 to 2.71", "C156": "H161 1.08, C157 1.41, C160 1.45, Mg155 2.26", "C157": "H162 1.08, C158 1.40, C156 1.41, Mg155 2.65", "C158": "H163 1.08, C159 1.40, C157 1.40", "C159": "H164 1.08, C158 1.40, C160 1.41, Mg155 2.71", "C160": "H165 1.08, C159 1.41, C156 1.45, Mg155 2.29"}, "bader_charges_e": {"O113": -1.45, "O128": -1.52, "H134": 0.58, "Mg155": 1.71, "C156": -0.31, "C157": -0.13, "C158": -0.07, "C159": -0.1, "C160": -0.32}, "gap_eV": {"r²SCAN+rVV10": 4.12, "HSE06-D3(BJ)": 4.56}, "dipole_e_Å": 0.27}, {"state": "intermediate 1", "is": "a minimum", "energy_eV": -0.46, "lengths_Å": {"H134–C156": 2.31, "Mg155–O128": 2.14, "O113–H134": 0.96, "Mg155–C156": 2.31, "Mg155–C157": 3.11, "Mg155–C158": 3.53, "Mg155–C159": 3.15, "Mg155–C160": 2.35}}, {"state": "intermediate 2", "is": "a minimum", "energy_eV": -1.26, "lengths_Å": {"H134–C156": 2.52, "Mg155–O128": 2.05, "O113–H134": 0.97, "Mg155–C156": 4.59, "Mg155–C157": 5.87, "Mg155–C158": 6.44, "Mg155–C159": 6.27, "Mg155–C160": 4.91}, "bonded_neighbours_Å": {"O113": "H134 0.97, Al109 1.81, Al99 1.95", "H134": "O113 0.97", "Mg155": "O128 2.05, O123 2.06, O116 2.06, C167 2.32, C168 2.33, C166 2.34, C169 2.37, C170 2.37", "C156": "H161 1.08, C160 1.41, C157 1.42", "C157": "H162 1.08, C158 1.41, C156 1.42", "C158": "H163 1.08, C159 1.41, C157 1.41", "C159": "H164 1.08, C158 1.41, C160 1.41", "C160": "H165 1.08, C159 1.41, C156 1.41"}, "bader_charges_e": {"O113": -1.46, "O128": -1.53, "H134": 0.58, "Mg155": 1.74, "C156": -0.14, "C157": -0.13, "C158": -0.11, "C159": -0.12, "C160": -0.13}, "gap_eV": {"r²SCAN+rVV10": 3.17, "HSE06-D3(BJ)": 3.59}, "dipole_e_Å": -0.47, "other_bonds_since_the_reactants": "O116–Mg155 and O123–Mg155 formed"}, {"state": "saddle 2", "is": "a saddle", "energy_eV": -0.53, "lengths_Å": {"H134–C156": 1.26, "Mg155–O128": 2.03, "O113–H134": 1.46, "Mg155–C156": 3.94, "Mg155–C157": 5.35, "Mg155–C158": 6.18, "Mg155–C159": 5.64, "Mg155–C160": 4.29}, "angles_deg": {"O113–H134–C156": 177, "Mg155–C156–H134": 61, "C156–Mg155–O128": 86, "C157–Mg155–O128": 81, "C158–Mg155–O128": 89, "C159–Mg155–O128": 100, "C160–Mg155–O128": 102}, "imaginary_wavenumber_per_cm": 299, "bonded_neighbours_Å": {"O113": "Al109 1.75, Al99 1.84", "H134": "C156 1.26", "Mg155": "O128 2.03, O116 2.06, O123 2.06, C167 2.32, C168 2.36, C166 2.37, C169 2.44, C170 2.44", "C156": "H161 1.09, H134 1.26, C157 1.47, C160 1.47", "C157": "H162 1.08, C158 1.37, C156 1.47", "C158": "H163 1.08, C157 1.37, C159 1.44", "C159": "H164 1.08, C160 1.37, C158 1.44", "C160": "H165 1.08, C159 1.37, C156 1.47"}, "bader_charges_e": {"O113": -1.57, "O128": -1.52, "H134": 0.35, "Mg155": 1.75, "C156": -0.17, "C157": -0.09, "C158": -0.07, "C159": -0.07, "C160": -0.1}, "gap_eV": {"r²SCAN+rVV10": 4.13, "HSE06-D3(BJ)": 4.66}, "dipole_e_Å": 0.02, "other_bonds_since_the_reactants": "O116–Mg155 and O123–Mg155 formed"}, {"state": "the path's end", "is": "a minimum", "energy_eV": -0.91, "lengths_Å": {"H134–C156": 1.12, "Mg155–O128": 2.02, "O113–H134": 2.1, "Mg155–C156": 4.38, "Mg155–C157": 5.75, "Mg155–C158": 6.51, "Mg155–C159": 6.15, "Mg155–C160": 4.84}, "bonded_neighbours_Å": {"O113": "Al109 1.76, Al99 1.86", "H134": "C156 1.12", "Mg155": "O128 2.02, O123 2.04, O116 2.07, C167 2.33, C166 2.35, C168 2.36, C170 2.40, C169 2.41", "C156": "H161 1.10, H134 1.12, C157 1.49, C160 1.49", "C157": "H162 1.08, C158 1.35, C156 1.49", "C158": "H163 1.08, C157 1.35, C159 1.46", "C159": "H164 1.08, C160 1.35, C158 1.46", "C160": "H165 1.08, C159 1.35, C156 1.49"}, "bader_charges_e": {"O113": -1.62, "O128": -1.52, "H134": 0.14, "Mg155": 1.75, "C156": -0.04, "C157": -0.07, "C158": -0.05, "C159": -0.04, "C160": -0.08}, "gap_eV": {"r²SCAN+rVV10": 3.66, "HSE06-D3(BJ)": 4.65}, "dipole_e_Å": 0.21, "other_bonds_since_the_reactants": "O116–Mg155 and O123–Mg155 formed"}, {"state": "the surface after the step", "is": "a minimum", "lengths_Å": {"Mg155–O128": 2.02}, "stiff_vibrations_per_cm": [3419], "bonded_neighbours_Å": {"O113": "Al109 1.76, Al99 1.85", "Mg155": "O128 2.02, O123 2.03, O116 2.09, C167 2.33, C166 2.34, C168 2.35, C170 2.37, C169 2.38"}, "bader_charges_e": {"O113": -1.64, "O128": -1.52, "Mg155": 1.75}, "gap_eV": {"r²SCAN+rVV10": 4.39, "HSE06-D3(BJ)": 4.87}, "band_edges_from_the_vacuum_eV": {"r²SCAN+rVV10": {"highest_filled": -5.54, "lowest_empty": -1.15}, "HSE06-D3(BJ)": {"highest_filled": -6.06, "lowest_empty": -1.19}}, "dipole_e_Å": 0.15, "other_bonds_since_the_reactants": "O116–Mg155 and O123–Mg155 formed"}, {"state": "the leaving gas", "is": "a molecule of C₅H₆", "lengths_Å": {"H134–C156": 1.1}, "bonded_neighbours_Å": {"H134": "C156 1.10", "C156": "H134 1.10, H161 1.10, C157 1.50, C160 1.50", "C157": "H162 1.08, C158 1.35, C156 1.50", "C158": "H163 1.08, C157 1.35, C159 1.46", "C159": "H164 1.08, C160 1.35, C158 1.46", "C160": "H165 1.08, C159 1.35, C156 1.50"}, "bader_charges_e": {"H134": 0.03, "C156": 0.02, "C157": -0.05, "C158": -0.04, "C159": -0.04, "C160": -0.05}, "homo_lumo_gap_eV": {"r²SCAN+rVV10": 4.15, "HSE06-D3(BJ)": 5.0}}]}, "structures": {"about": "Positions in Å of the reacting groups and the atoms that hold them, with the vacuum along +z. The slab is periodic in its plane, so two bonded atoms may be printed a cell apart. The minima and saddles are r²SCAN+rVV10's."}, "notes_on_the_results": {"doubts": ["The path's start lies 0.54 eV above the adsorbed complex. No path up to it was converged, so a higher saddle may lie there. Or a much easier way may start from that complex.", "This path's product lies 1.0 eV above the lowest that was found in r²SCAN+rVV10, so the rise to it is this path's alone, and the step's may be far lower."]}, "run_times": ["search for the step's paths with the learned potential PET-MAD and D3(BJ) (175 atoms): 7,150 s on 16 vCPUs (AMD EPYC).", "first guesses at the step's saddles with the learned potential PET-MAD and D3(BJ) (175 atoms): 927 s on 16 vCPUs (AMD EPYC).", "searches for saddles and their ends with a learned potential, and not DFT, 3 runs (175 atoms): 52 to 529 s each on one shared H100.", "turning groups about their bonds, with no energies: 2 s on 4 vCPUs (AMD EPYC).", "relaxations with a learned potential, and not DFT, 2 runs (164 to 175 atoms): 43 to 49 s each on one shared H100.", "checks of the proposed structures with the learned potential PET-MAD and D3(BJ), 2 runs (175 atoms): 85 to 550 s each on 8 vCPUs (Intel Xeon).", "r²SCAN+rVV10 relaxation in our DFT code, with the learned potential PET-MAD choosing the steps, 10 runs (154 to 175 atoms): 34 to 114 s each on 16 vCPUs (AMD EPYC, Intel Xeon).", "r²SCAN+rVV10 single point in our DFT code, with a search for lower electronic states, 16 runs (154 to 175 atoms): 46 to 103 s each on 16 vCPUs (AMD EPYC).", "r²SCAN+rVV10 relaxation of a molecule in our DFT code, with the learned potential PET-MAD choosing the steps, 3 runs (11 to 21 atoms): 18 to 31 s each on 8 vCPUs (AMD EPYC).", "r²SCAN+rVV10 single point of a molecule in our DFT code, with a search for lower electronic states, 3 runs (11 to 21 atoms): 28 to 62 s each on 8 vCPUs (AMD EPYC).", "r²SCAN+rVV10 search for saddles and their ends in our DFT code, with the learned potential PET-MAD choosing the steps (175 atoms): 2,514 s on 16 vCPUs (AMD EPYC).", "search for the lowest product with the learned potential PET-MAD and D3(BJ) (175 atoms): 937 s on 16 vCPUs (AMD EPYC).", "rev-vdW-DF2 single point in our DFT code, with a search for lower electronic states, 2 runs (154 to 164 atoms): 30 to 57 s each on 16 vCPUs (AMD EPYC).", "RPBE single point in our DFT code, with a search for lower electronic states, 2 runs (154 to 164 atoms): 27 to 33 s each on 16 vCPUs (AMD EPYC).", "HSE06-D3(BJ) single point in our DFT code, with a search for lower electronic states (164 atoms): 15 s on one H200.", "ωB97M-V single point in our DFT code, with a search for lower electronic states, 2 runs (154 to 164 atoms): 21 to 29 s each on one H200.", "rev-vdW-DF2 single point of a molecule in our DFT code, with a search for lower electronic states, 2 runs (11 to 21 atoms): 24 s each on 8 vCPUs (AMD EPYC, Intel Xeon).", "RPBE single point of a molecule in our DFT code, with a search for lower electronic states, 2 runs (11 to 21 atoms): 14 s each on 8 vCPUs (AMD EPYC).", "HSE06-D3(BJ) single point of a molecule in our DFT code, with a search for lower electronic states (21 atoms): 9 s on one H200.", "ωB97M-V single point of a molecule in our DFT code, with a search for lower electronic states (21 atoms): 16 s on one H200.", "HSE06-D3(BJ) single point of a molecule in our DFT code, with a search for lower electronic states (11 atoms): 32 s on 8 vCPUs (AMD EPYC).", "ωB97M-V single point of a molecule in our DFT code, with a search for lower electronic states (11 atoms): 83 s on 8 vCPUs (AMD EPYC).", "HSE06-D3(BJ) single point in our DFT code, with a search for lower electronic states (154 atoms): 18 s on one H100.", "rev-vdW-DF2 single points on 6 structures in our DFT code, with a search for lower electronic states (175 atoms): 483 s on 16 vCPUs (Intel Xeon).", "RPBE single points on 6 structures in our DFT code, with a search for lower electronic states (175 atoms): 231 s on 16 vCPUs (AMD EPYC).", "HSE06-D3(BJ) single points on 6 structures in our DFT code, with a search for lower electronic states (175 atoms): 85 s on one H200.", "ωB97M-V single points on 6 structures in our DFT code, with a search for lower electronic states (175 atoms): 179 s on one H200.", "r²SCAN+rVV10 force constants by finite differences in our DFT code, 7 runs (154 to 175 atoms): 349 to 1,249 s each on 16 vCPUs (AMD EPYC).", "r²SCAN+rVV10 force constants by finite differences in our DFT code, 2 runs (11 to 21 atoms): 240 to 360 s each on 8 vCPUs (AMD EPYC, Intel Xeon)."]}